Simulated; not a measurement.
{"formula": "Rb6I3BrCl2", "space_group": "C2/m", "property": "electric field gradients and quadrupole couplings", "method": {"name": "r²SCAN+rVV10", "program": "dft", "known_error": "In our tests on 74 crystals, 83 quadrupole couplings of various elements lay typically 10% from the measured ones, and within 25% four times in five, though small ones can be far off."}, "notes": ["The gradients are for atoms at rest. Vzz is the tensor's principal value of largest size. A coupling is the size of eQVzz/h, for the isotope's tabulated quadrupole moment Q (Stone, IAEA, INDC(NDS)-0833, 2021). A site's number counts its element's sites in the structure's order.", "Spin–orbit coupling is left out, which can move the gradients at and beside I. In our tests it moved some heavy elements' by next to nothing, and Bi's in Bi₂Se₃ by over half.", "The remaining notes are on the crystal's structure and ground state.", "The gap of a halide in r²SCAN+rVV10 is typically 25 to 35% too narrow, by our tests.", "With spin–orbit coupling a gap in r²SCAN+rVV10 is usually too narrow, so it needn't be nearer the real one than the gap without."], "caution": "Some of these results are doubtful; see the notes after them.", "structure": {"cell": {"a": 8.522, "b": 14.758, "c": 8.556, "beta": 109.4}, "sites": [["Rb", "4i", 0.2327, 0, 0.722], ["Rb", "8j", 0.2455, 0.3293, 0.7249], ["I", "2a", 0, 0, 0], ["I", "4g", 0, 0.3366, 0], ["Br", "2d", 0, 0.5, 0.5], ["Cl", "4h", 0, 0.1672, 0.5]], "relaxed_in": "r²SCAN+rVV10", "starting_structure": "a calculated one from the Alexandria database"}, "values": {"sites": {"Rb1": {"Vzz_1e21_V_per_m2": -0.33, "asymmetry": 0.72, "isotope": "87Rb", "quadrupole_coupling_size_MHz": 1.07, "highest_NQR_line_MHz": 0.579}, "Rb2": {"Vzz_1e21_V_per_m2": -0.32, "asymmetry": 0.81, "isotope": "87Rb", "quadrupole_coupling_size_MHz": 1.02, "highest_NQR_line_MHz": 0.562}, "I1": {"Vzz_1e21_V_per_m2": 3.82, "asymmetry": 0.61, "isotope": "127I", "quadrupole_coupling_size_MHz": 63.5, "highest_NQR_line_MHz": 17.9}, "I2": {"Vzz_1e21_V_per_m2": 3.74, "asymmetry": 0.31, "isotope": "127I", "quadrupole_coupling_size_MHz": 62.1, "highest_NQR_line_MHz": 18.3}, "Br": {"Vzz_1e21_V_per_m2": -2.26, "asymmetry": 0.03, "isotope": "79Br", "quadrupole_coupling_size_MHz": 16.8, "highest_NQR_line_MHz": 8.42}, "Cl": {"Vzz_1e21_V_per_m2": -0.7, "asymmetry": 0.04, "Vzz_axis": "at 56° to its shortest bond (to Rb)", "isotope": "35Cl", "quadrupole_coupling_size_MHz": 1.38, "highest_NQR_line_MHz": 0.69}}}, "ground_state": {"method": "r²SCAN+rVV10", "program": "dft", "energy_above_hull_meV_per_atom": 14, "magnetic_order": "none"}, "notes_on_the_results": {"notes": ["By Löwdin's projections, Cl's p orbital along the axis of Vzz holds 1.94 electrons, and the two across it 1.94 each on average. These counts move charge from anions to cations, so they compare only between sites with like neighbours, and to about 0.03 electron. In our tests an imbalance of under 0.2 electron followed the gradient poorly.", "Where the asymmetry is near 1, Vzz's sign and axis say little."]}, "run_times": {"this_property": ["r²SCAN+rVV10 single point with electric field gradients (12 atoms, 84 k-points): 9 s on 16 vCPUs (AMD EPYC).", "r²SCAN+rVV10 single point (12 atoms, 84 k-points): 18 s on 16 vCPUs (Intel Xeon).", "Together these used 7.2 vCPU-minutes."]}}